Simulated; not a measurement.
{"formula": "Nb3Rh2In3", "space_group": "P-62m", "property": "electric field gradients and quadrupole couplings", "method": {"name": "r²SCAN", "program": "dft", "known_error": "In our tests on 74 crystals, 83 quadrupole couplings of various elements lay typically 10% from the measured ones, and within 25% four times in five, though small ones can be far off."}, "notes": ["The gradients are for atoms at rest. Vzz is the tensor's principal value of largest size. A coupling is the size of eQVzz/h, for the isotope's tabulated quadrupole moment Q (Stone, IAEA, INDC(NDS)-0833, 2021).", "Spin–orbit coupling is left out, which can move the gradients at and beside In. In our tests it moved some heavy elements' by next to nothing, and Bi's in Bi₂Se₃ by over half."], "caution": "Some of these results are doubtful; see the notes after them.", "values": {"sites": {"Nb": {"Vzz_1e21_V_per_m2": 12.3, "asymmetry": 0.44, "isotope": "93Nb", "quadrupole_coupling_size_MHz": 95.3, "highest_NQR_line_MHz": 15.6}, "Rh": {"Vzz_1e21_V_per_m2": 0.98, "asymmetry": 0.0}, "In": {"Vzz_1e21_V_per_m2": -10.7, "asymmetry": 0.38, "Vzz_axis": "at right angles to c", "isotope": "115In", "quadrupole_coupling_size_MHz": 200, "highest_NQR_line_MHz": 32.9}}}, "structure": {"cell": {"a": 7.543, "c": 2.955}, "sites": [["Nb", "3f", 0.4001, 0, 0], ["Rh", "2d", "1/3", "2/3", 0.5], ["In", "3g", 0.7592, 0, 0.5]], "relaxed_in": "r²SCAN", "starting_structure": "a calculated one from the Alexandria database"}, "ground_state": {"method": "r²SCAN", "program": "dft", "energy_above_hull_meV_per_atom": 76, "magnetic_order": "none"}, "notes_on_the_results": {"notes": ["By Löwdin's projections, In's p orbital along the axis of Vzz holds 0.86 electrons, and the two across it 0.71 each on average. These counts move charge from anions to cations, so they compare only between sites with like neighbours, and to about 0.03 electron. In our tests an imbalance of under 0.2 electron followed the gradient poorly.", "At Nb and Rh, a coarser mesh of k-points may change the gradient by up to a quarter, or by 0.04 × 10²¹ V/m² where it is small."]}, "run_times": {"this_property": ["r²SCAN single point with electric field gradients (8 atoms, 3,388 k-points): 16 s on 16 vCPUs (AMD EPYC).", "r²SCAN single point with electric field gradients (8 atoms, 1,701 k-points): 19 s on 4 vCPUs (AMD EPYC).", "r²SCAN single point (8 atoms, 833 k-points): 38 s on 4 vCPUs (Intel Xeon).", "Together these used 8.1 vCPU-minutes."]}}